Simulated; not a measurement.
{"formula": "Na2Pd3O4", "space_group": "Immm", "property": "lattice thermal conductivity", "of": {"temperature_K": 300}, "method": {"name": "the phonons' Boltzmann equation with three-phonon, four-phonon and isotope scattering, and wave-like tunnelling between branches, on forces from r²SCAN", "program": "The DFT code, phono3py 4.13 and FourPhonon 1.3, with our own scripts for the force constants", "known_error": "In our test of r²SCAN near 300 K on 44 crystals that are bonded in three dimensions, it lay typically 13% above single crystals' measured values and 50% above polycrystals', and one in ten was off by a factor of 2."}, "notes": ["The conductivity is a mean over directions, for the perfect lattice as it is at 0 K, whether or not that survives to this temperature.", "The force constants were fitted to the forces in 132 randomly displaced supercells, with Born charges found by perturbation theory with r²SCAN.", "The strongest bonds set the cubic forces' share, which says little of a loosely held atom.", "The carriers' medians are weighted by the heat that each mode carries, and that of the free path needn't be the product of the other two. These medians follow whichever modes still carry the heat, so more scattering can raise them.", "The carriers' speed along a direction is only its part that way, and the figures that name no direction are of the mean.", "Branches are counted from the lowest at each wavevector.", "The phonons' mesh has 918 wavevectors, and a listed mode's share of the heat is that of all its equivalent wavevectors together. The modes nearest Γ also stand for the longer waves that the mesh misses, so their shares, and those of the lowest frequencies, depend on the mesh.", "Tunnelling between branches is in the conductivity, and is left out of the shares of the heat and of the medians.", "The grains' walls are taken to scatter every phonon. The values by axis within one grain include tunnelling.", "The crystal is taken as perfectly ordered, and any mixing of its elements on one kind of site, as in a solid solution, would usually lower the conductivity, and greatly if their masses differ widely.", "An element's sites are numbered in the order in which the structure lists them.", "Wavevectors q are in the reciprocal axes of the conventional cell."], "caution": "The crystal's structure or ground state is in some doubt; see the notes after the results.", "values": {"conductivity_W_per_m_K": 20, "conductivity_by_axis_W_per_m_K": {"a": 32, "b": 22, "c": 5.1}, "isotopically_pure_conductivity_W_per_m_K": 20, "conductivity_in_100_nm_grains_W_per_m_K": 13, "conductivity_by_axis_within_one_100_nm_grain_W_per_m_K": {"a": 22, "b": 13, "c": 3.1}, "frequency_below_which_heat_is_carried_in_100_nm_grains_cm-1": {"50%": 111, "90%": 203}, "percent_of_heat_by_the_lowest_three_branches_in_100_nm_grains": 56, "lattice_thermal_diffusivity_mm2_per_s": 7.1, "isochoric_heat_capacity_MJ_per_m3_K": 2.75, "heat_carriers": {"median_free_path_nm": 44, "median_speed_km_per_s": 3.0, "median_lifetime_ps": 13, "percent_of_heat_capacity_that_carries_half_the_heat": 3.0}, "heat_carriers_along_the_best_direction": {"median_speed_km_per_s": 2.5, "median_lifetime_ps": 11, "percent_of_heat_capacity_that_carries_half_the_heat": 2.9}, "heat_carriers_along_the_worst_direction": {"median_speed_km_per_s": 1.8, "median_lifetime_ps": 17, "percent_of_heat_capacity_that_carries_half_the_heat": 0.43}, "frequency_below_which_heat_is_carried_cm-1": {"50%": 91, "90%": 174}, "percent_of_heat_by_frequency_cm-1": {"0 to 50": 23, "50 to 75": 12, "75 to 100": 19, "100 to 125": 18, "125 to 150": 11, "150 to 175": 7, "175 to 200": 3, "200 to 225": 2, "over 225": 5}, "percent_of_heat_by_branch": {"1": 20, "2": 23, "3": 23, "4": 10, "5": 9, "6": 3, "7 to 27": 12}, "modes_that_carry_the_most_heat": [{"branch": 3, "at": "q = (0, 1/9, 0)", "equivalent_wavevectors": 2, "frequency_cm-1": 43, "speed_km_per_s": 6.3, "lifetime_ps": 93, "percent_of_heat": 2.7}, {"branch": 2, "at": "q = (1/17, 1/9, 0)", "equivalent_wavevectors": 4, "frequency_cm-1": 32, "speed_km_per_s": 3.4, "lifetime_ps": 170, "percent_of_heat": 2.6}, {"branch": 3, "at": "q = (1/17, 0, 0)", "equivalent_wavevectors": 2, "frequency_cm-1": 40, "speed_km_per_s": 6.2, "lifetime_ps": 95, "percent_of_heat": 2.5}, {"branch": 3, "at": "q = (0, 1/9, 1/3)", "equivalent_wavevectors": 4, "frequency_cm-1": 46, "speed_km_per_s": 5.1, "lifetime_ps": 40, "percent_of_heat": 1.5}, {"branch": 3, "at": "q = (1/17, 1/9, 1/3)", "equivalent_wavevectors": 8, "frequency_cm-1": 60, "speed_km_per_s": 5.3, "lifetime_ps": 15, "percent_of_heat": 1.1}, {"branch": 1, "at": "q = (1/17, 1/9, 1/3)", "equivalent_wavevectors": 8, "frequency_cm-1": 34, "speed_km_per_s": 2.8, "lifetime_ps": 56, "percent_of_heat": 1.1}, {"branch": 3, "at": "q = (0, 2/9, 1/3)", "equivalent_wavevectors": 4, "frequency_cm-1": 84, "speed_km_per_s": 5.4, "lifetime_ps": 27, "percent_of_heat": 0.8}, {"branch": 3, "at": "q = (2/17, 1/9, 1/3)", "equivalent_wavevectors": 8, "frequency_cm-1": 89, "speed_km_per_s": 5.0, "lifetime_ps": 16, "percent_of_heat": 0.8}], "heat_capacity_weighted_anharmonic_linewidth_percent_of_frequency": 1.0, "cubic_forces_at_classical_thermal_displacements_percent_of_harmonic": 16, "four_phonon_percent_of_heat_carrying_phonons_scattering": 8, "tunnelling_percent_of_conductivity": 1}, "structure": {"cell": {"a": 3.056, "b": 5.467, "c": 13.136}, "sites": [["Na", "4i", 0, 0, 0.2018], ["Pd", "2b", 0, 0.5, 0.5], ["Pd", "4j", 0.5, 0, 0.3932], ["O", "8l", 0, 0.2464, 0.3842]], "relaxed_in": "r²SCAN", "starting_structure": "a calculated one from the Materials Project"}, "ground_state": {"method": "r²SCAN", "program": "dft", "energy_above_hull_meV_per_atom": 0, "magnetic_order": "none"}, "notes_on_the_results": {"notes": ["The conductivity would be 10% higher without four-phonon scattering, and 3% lower in the relaxation-time approximation.", "Our own correction for the longest sound waves, which phono3py's mesh samples poorly, gives 7% of the conductivity.", "By the fitted force constants, the lowest optical mode at Γ is 78 cm⁻¹, moving the atoms mostly along a, with 78% of its kinetic energy on Pd (78% on Pd2) and 18% on O; and the lowest mode of the waves that double the cell, at the zone-boundary point q = (0, 0, 1), is 26 cm⁻¹, moving the atoms mostly along b, with 80% of its kinetic energy on Pd (52% on Pd2 and 27% on Pd1) and 15% on O. Under 40 cm⁻¹ the fit can be off by tens of cm⁻¹, and can hide a weak instability. A mode can be low because its atoms are heavy, so these shares needn't show which atom is held most loosely.", "A separate calculation of its harmonic spectrum, by frozen waves, found no imaginary mode at its own wavevectors.", "The remaining notes are on the crystal's structure and ground state.", "In our tests on compounds of Rh, Ir, Pd, Pt or Au with oxygen or a halogen, so narrow a gap in r²SCAN was typically 45 to 65% narrower than HSE06's, which may itself be too wide."]}, "run_times": {"this_property": ["Drawing of randomly displaced supercells: 2 s on 4 vCPUs (AMD EPYC).", "r²SCAN single point, 64 runs: from 7 s (45 atoms, 12 k-points) to 28 s (45 atoms, 36 k-points) on 16 vCPUs (AMD EPYC), summing to 12 min.", "r²SCAN single point, 72 runs: from 13 s (27 atoms, 12 k-points) to 34 s (36 atoms, 18 k-points) on 4 vCPUs (AMD EPYC), summing to 28 min.", "r²SCAN DFPT permittivity and Born charges with their ground state (9 atoms, 432 k-points, further k-points of its own for the field's response): 51 s on 16 vCPUs (AMD EPYC).", "phono3py and FourPhonon, phonon Boltzmann transport with three-phonon scattering and randomly sampled four-phonon processes, after a fit of force constants to given forces (9 atoms, 918 three-phonon q-points): 4.0 min on 16 vCPUs (AMD EPYC).", "Together these used 6.3 vCPU-hours."]}}